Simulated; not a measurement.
{"material": "amorphous SiO₂/largely crystalline HfO₂ with an oxide layer of Rb", "family": "dipole layers between amorphous silica and largely crystalline hafnia", "design": {"dopant": "Rb", "codopant": null, "share": 50}, "added_cations_1e14_per_cm2": {"Rb": 7.26}, "method": "Learned potentials made this structure. NEP89 quenched the two films, and PET-MAD relaxed them, and then, with every mass set to 25 u, melted the middle of the stack at 5000 K, held it at 3200 K for 4.5 ps, cooled it to 1400 K in 9 ps and then to 100 K, and relaxed it. r²SCAN at 500 eV (PAW, Γ point, dipole correction) then relaxed it for up to 12 steps, towards 0.12 eV/Å. Atoms tagged 0 stayed where the potentials put them, and those tagged 2 moved as one body. The undoped stacks' and crystalline oxides' values were calculated beforehand in the DFT code, with the same PAW files. A threshold shift is the vacuum step of a blank, which is the same stack with a layer of HfO₂, less this stack's.", "check_against_measurements": "This method missed its check: for six elements, differences between mean shifts were 0.32 V off, where 0.25 was allowed and predicting no change gives 0.44. That supports a large change's direction, and not its size. The other quantities are unchecked. No measured shift was compared for Rb.", "limits": "There is no silicon channel, gate metal or fixed charge, and the layer was put at the interface by hand. The potentials have no explicit long-range electrostatics. PET-MAD's energies favour large dipoles more than r²SCAN's do, so it probably exaggerates differences between layers. The slab's free faces can set its gap. The melt's height is fixed by an assumed volume for each oxide, which the added thickness mostly repeats.", "note": "This is one small glass. Its step scatters from glass to glass by 0.6 to 1.2 V, depending on the layer, so only the mean of many is a prediction. A state's shares are as the DFT code divides it among the atoms, and another division would give other shares.", "zero_of_the_shifts": "The blank only adds HfO₂ to HfO₂, which should shift nothing, yet its vacuum step lies 0.26 ± 0.05 V from that of the stack with no layer, for an unknown cause. So the zero of these shifts is unsure by about that much, and those from the blank were mostly more negative than the measured ones.", "threshold_shift_of_all_cells_V": {"mean": -2.166, "standard_error": 0.126, "cells": 112, "mean_from_the_stack_with_no_layer": -1.906}, "r2SCAN": {"vacuum_step_hafnia_less_silica_eV": 2.055, "slab_gap_eV": 2.151, "highest_filled_state_shares": {"Si": 0.0, "O": 0.96, "Hf": 0.03, "Rb": 0.01}, "lowest_empty_state_shares": {"Si": 0.3, "O": 0.68, "Hf": 0.0, "Rb": 0.02}, "threshold_shift_V": -3.888, "largest_force_left_eV_per_angstrom": 0.234, "dopants": {"Rb": {"effective_coordination_number": 5.28, "oxygen_bond_angstrom": 2.905, "share_of_its_oxygens_on_Si": 0.64, "share_of_its_oxygens_on_Hf": 0.48}}, "Si_O_Si_bridges": 44, "oxygens_on_one_Si": 8, "O_O_bonds": 0}, "structure_from_the_learned_potentials": {"cell_angstrom": [10.5, 10.5, 30.0], "elements": "Si O O O O Si O Si O O O O O O O O Si O O O O Si Si O Si Si Si Si O O O O O O O O O Si O O O Si Si O O O Si O Si Si Si Si O O Si O O O O O O O Si Si O O Si Si O Si O O Hf O O O Hf O O Hf O Hf Hf Hf O O O Hf Hf Hf O O O O O O O O O O O Hf O Hf Hf O O O Hf Hf O Hf O Hf O O O O O Hf Hf O O O O O Hf O O O O Hf Hf O Hf O O O O O O O Hf Hf O Rb O Rb Rb Rb O Rb Rb Rb O Rb", "tags": "111110011001101000000000011101110111111111001001100110110110101100000001212111111121211212121212122122221121111111212222212221112212211122221222111111111111", "positions_angstrom": [[1.609, 9.572, 11.625], [6.063, 3.588, 11.427], [8.196, 10.196, 13.011], [2.109, 8.029, 11.354], [4.174, 0.159, 10.636], [8.188, 0.898, 7.072], [1.486, 5.811, 5.423], [4.269, 0.117, 12.313], [10.291, 6.661, 11.103], [5.612, 6.841, 7.42], [10.018, 4.666, 8.682], [8.454, 3.399, 10.35], [9.926, 5.282, 13.291], [2.063, 1.444, 8.043], [8.785, 9.146, 10.602], [3.98, 1.221, 6.094], [5.26, 0.381, 6.665], [0.76, 6.857, 7.738], [5.217, 0.581, 8.266], [10.128, 4.132, 6.176], [8.543, 2.496, 7.399], [6.962, 6.324, 8.218], [1.515, 7.2, 6.332], [6.756, 0.891, 6.26], [4.861, 9.972, 9.374], [1.418, 6.575, 11.202], [9.822, 2.64, 10.871], [8.741, 8.092, 17.733], [9.312, 0.175, 6.098], [4.64, 1.688, 12.66], [7.837, 5.577, 11.721], [1.864, 5.637, 12.437], [3.102, 7.544, 6.546], [0.174, 9.45, 12.377], [5.056, 9.504, 13.054], [2.609, 10.39, 12.589], [6.251, 9.355, 9.966], [0.814, 4.409, 12.9], [1.538, 10.333, 10.212], [10.445, 1.756, 9.626], [6.588, 5.358, 9.522], [8.548, 1.242, 13.43], [1.259, 4.335, 6.136], [4.125, 8.691, 8.681], [1.848, 5.779, 9.858], [7.865, 5.227, 7.353], [2.407, 1.551, 6.413], [8.758, 7.7, 12.876], [9.189, 6.27, 12.247], [0.943, 5.465, 8.56], [9.067, 4.085, 7.431], [7.736, 9.167, 9.378], [7.911, 2.154, 17.153], [0.387, 9.993, 7.962], [9.075, 9.159, 12.188], [1.358, 3.543, 14.044], [1.448, 0.438, 5.717], [9.459, 1.73, 12.143], [7.172, 2.101, 13.399], [7.754, 7.709, 8.651], [0.452, 3.687, 11.42], [8.077, 10.421, 8.417], [7.25, 4.43, 10.72], [5.786, 2.865, 12.946], [0.643, 8.482, 5.78], [5.111, 9.277, 6.341], [0.287, 9.986, 6.339], [4.492, 8.036, 7.224], [2.027, 2.975, 5.679], [0.948, 0.635, 8.963], [1.867, 4.512, 7.64], [5.302, 3.939, 13.963], [8.438, 9.752, 23.038], [9.329, 1.242, 14.815], [4.557, 9.746, 24.525], [8.564, 2.765, 20.918], [10.349, 0.813, 20.551], [8.579, 9.414, 16.839], [8.077, 8.128, 19.237], [1.447, 6.22, 18.389], [3.554, 2.311, 18.104], [4.105, 7.951, 20.348], [0.603, 0.991, 24.135], [1.829, 9.631, 18.452], [7.323, 1.004, 22.755], [8.395, 6.176, 20.878], [1.727, 0.934, 19.402], [5.854, 0.998, 24.149], [7.267, 6.067, 19.179], [3.195, 6.236, 23.044], [3.582, 9.817, 20.857], [1.748, 9.738, 24.563], [5.538, 7.124, 19.319], [4.557, 6.24, 24.526], [3.441, 6.197, 20.993], [1.749, 6.236, 24.563], [2.664, 7.795, 18.95], [7.002, 6.252, 24.577], [1.752, 2.737, 24.562], [0.42, 6.308, 20.382], [4.607, 4.496, 22.561], [0.605, 7.989, 24.14], [4.603, 0.994, 22.563], [0.604, 4.489, 24.139], [1.669, 2.882, 18.628], [0.769, 10.108, 16.889], [4.56, 2.748, 24.518], [3.776, 10.093, 18.164], [7.593, 2.491, 19.124], [9.742, 8.025, 20.457], [1.677, 6.352, 16.518], [4.068, 1.034, 19.629], [0.546, 2.252, 17.101], [9.905, 4.49, 20.358], [9.85, 1.003, 22.552], [3.476, 2.721, 20.825], [9.854, 7.997, 22.556], [4.607, 7.988, 22.566], [9.807, 9.752, 24.51], [5.854, 4.498, 24.151], [8.44, 6.252, 23.044], [6.015, 4.354, 19.455], [7.325, 8.0, 22.758], [7.003, 2.75, 24.571], [7.0, 9.75, 24.568], [8.877, 9.83, 21.046], [4.224, 4.462, 20.267], [2.909, 4.762, 18.793], [2.076, 0.989, 22.747], [9.808, 6.247, 24.517], [9.219, 1.055, 18.955], [8.438, 2.753, 23.04], [3.193, 9.74, 23.046], [10.306, 7.755, 18.178], [9.539, 0.898, 16.903], [0.674, 9.414, 20.165], [9.852, 4.5, 22.555], [2.081, 7.987, 22.754], [7.325, 4.505, 22.76], [2.077, 4.488, 22.749], [0.6, 2.838, 20.439], [9.811, 2.748, 24.512], [5.856, 7.996, 24.153], [3.193, 2.74, 23.041], [5.984, 1.368, 19.385], [0.281, 8.065, 15.14], [0.391, 4.514, 18.509], [5.522, 1.545, 16.223], [3.386, 4.496, 15.793], [5.218, 6.867, 12.522], [7.909, 6.749, 17.246], [9.454, 4.416, 16.131], [5.473, 8.408, 16.77], [3.405, 3.134, 10.206], [8.44, 4.413, 18.885], [2.014, 1.209, 15.007]]}, "structure_after_r2SCAN": {"cell_angstrom": [10.5, 10.5, 30.0], "elements": "Si O O O O Si O Si O O O O O O O O Si O O O O Si Si O Si Si Si Si O O O O O O O O O Si O O O Si Si O O O Si O Si Si Si Si O O Si O O O O O O O Si Si O O Si Si O Si O O Hf O O O Hf O O Hf O Hf Hf Hf O O O Hf Hf Hf O O O O O O O O O O O Hf O Hf Hf O O O Hf Hf O Hf O Hf O O O O O Hf Hf O O O O O Hf O O O O Hf Hf O Hf O O O O O O O Hf Hf O Rb O Rb Rb Rb O Rb Rb Rb O Rb", "tags": "111110011001101000000000011101110111111111001001100110110110101100000001212111111121211212121212122122221121111111212222212221112212211122221222111111111111", "positions_angstrom": [[1.588, 9.574, 11.635], [5.958, 3.615, 11.371], [8.15, 10.17, 12.953], [2.053, 8.04, 11.291], [4.17, 0.137, 10.646], [8.188, 0.898, 7.072], [1.486, 5.811, 5.423], [4.23, 0.146, 12.34], [10.257, 6.645, 11.053], [5.612, 6.841, 7.42], [10.018, 4.666, 8.682], [8.361, 3.377, 10.266], [9.893, 5.283, 13.282], [2.063, 1.444, 8.043], [8.815, 9.148, 10.561], [3.98, 1.221, 6.094], [5.26, 0.381, 6.665], [0.76, 6.857, 7.738], [5.217, 0.581, 8.266], [10.128, 4.132, 6.176], [8.543, 2.496, 7.399], [6.962, 6.324, 8.218], [1.515, 7.2, 6.332], [6.756, 0.891, 6.26], [4.861, 9.972, 9.374], [1.389, 6.581, 11.186], [9.735, 2.637, 10.81], [8.029, 8.265, 17.469], [9.312, 0.175, 6.098], [4.517, 1.75, 12.626], [7.823, 5.526, 11.704], [1.8, 5.621, 12.401], [3.102, 7.544, 6.546], [0.147, 9.438, 12.372], [5.072, 9.594, 13.113], [2.585, 10.372, 12.607], [6.26, 9.37, 9.949], [0.756, 4.396, 12.858], [1.516, 10.372, 10.233], [10.426, 1.775, 9.572], [6.572, 5.364, 9.491], [8.427, 1.247, 13.334], [1.259, 4.335, 6.136], [4.125, 8.691, 8.681], [1.848, 5.786, 9.844], [7.865, 5.227, 7.353], [2.407, 1.551, 6.413], [8.705, 7.675, 12.808], [9.172, 6.241, 12.201], [0.943, 5.465, 8.56], [9.067, 4.085, 7.431], [7.738, 9.165, 9.374], [7.386, 2.357, 16.973], [0.387, 9.993, 7.962], [9.058, 9.148, 12.154], [1.39, 3.465, 13.89], [1.448, 0.438, 5.717], [9.372, 1.685, 12.042], [7.058, 2.084, 13.213], [7.754, 7.709, 8.651], [0.322, 3.716, 11.372], [8.077, 10.421, 8.417], [7.174, 4.42, 10.696], [5.686, 2.906, 12.907], [0.643, 8.482, 5.78], [5.111, 9.277, 6.341], [0.287, 9.986, 6.339], [4.492, 8.036, 7.224], [2.027, 2.975, 5.679], [0.948, 0.635, 8.963], [1.867, 4.512, 7.64], [5.272, 4.007, 13.93], [7.726, 10.027, 22.891], [9.138, 1.338, 14.733], [3.845, 10.02, 24.377], [7.862, 3.08, 20.757], [9.71, 1.049, 20.449], [8.006, 9.644, 16.64], [7.447, 8.344, 19.003], [0.832, 6.467, 18.2], [2.953, 2.495, 17.98], [3.467, 8.185, 20.279], [-0.109, 1.265, 23.988], [1.323, 9.925, 18.481], [6.611, 1.278, 22.608], [7.706, 6.441, 20.716], [1.145, 1.21, 19.396], [5.143, 1.273, 24.002], [6.613, 6.292, 19.002], [2.483, 6.511, 22.897], [2.861, 10.062, 20.677], [1.036, 10.013, 24.416], [4.858, 7.252, 19.285], [3.846, 6.514, 24.379], [2.728, 6.466, 20.86], [1.038, 6.51, 24.416], [2.047, 8.025, 18.826], [6.291, 6.526, 24.43], [1.041, 3.012, 24.415], [-0.249, 6.593, 20.202], [3.896, 4.77, 22.414], [-0.106, 8.264, 23.993], [3.892, 1.268, 22.416], [-0.107, 4.763, 23.992], [1.101, 3.143, 18.583], [0.24, 10.27, 16.918], [3.848, 3.022, 24.371], [3.266, 10.329, 18.088], [6.988, 2.765, 18.95], [9.028, 8.268, 20.328], [1.397, 6.566, 16.373], [3.5, 1.32, 19.563], [0.008, 2.455, 17.041], [9.266, 4.767, 20.22], [9.138, 1.277, 22.404], [2.838, 3.039, 20.643], [9.143, 8.272, 22.409], [3.896, 8.263, 22.419], [9.096, 10.027, 24.362], [5.142, 4.773, 24.004], [7.729, 6.526, 22.897], [5.406, 4.57, 19.268], [6.614, 8.275, 22.611], [6.291, 3.024, 24.424], [6.288, 10.024, 24.421], [8.193, 10.085, 20.888], [3.638, 4.781, 20.16], [2.317, 5.011, 18.682], [1.365, 1.263, 22.6], [9.097, 6.521, 24.37], [8.609, 1.319, 18.851], [7.727, 3.027, 22.893], [2.482, 10.014, 22.898], [9.553, 7.697, 17.769], [9.026, 1.093, 16.845], [-0.031, 9.618, 19.982], [9.14, 4.775, 22.408], [1.369, 8.262, 22.607], [6.613, 4.78, 22.613], [1.365, 4.762, 22.602], [-0.075, 3.102, 20.334], [9.099, 3.023, 24.364], [5.144, 8.27, 24.006], [2.481, 3.015, 22.894], [5.408, 1.631, 19.262], [-0.129, 8.312, 15.152], [-0.188, 4.755, 18.37], [5.143, 1.105, 16.277], [3.129, 4.484, 15.875], [5.942, 6.988, 13.664], [7.027, 7.025, 16.984], [8.829, 4.597, 16.057], [4.046, 8.012, 16.72], [3.231, 3.196, 10.47], [7.84, 4.698, 18.682], [1.677, 1.261, 15.179]]}, "run_times": ["melt and quench of 2 cells with the learned potential PET-MAD, 64 runs (156 atoms): 2,021 to 5,232 s each on 4 vCPUs (AMD EPYC, Intel Xeon).", "r²SCAN relaxation, 121 runs (156 atoms): 140 to 1,164 s each on 16 vCPUs (AMD EPYC, Intel Xeon).", "HSE06 single point, 4 runs (156 atoms): 389 to 1,005 s each on 16 vCPUs (AMD EPYC, Intel Xeon)."]}